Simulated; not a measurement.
{"formula": "BaCeAuSe2S", "space_group": "Cmcm", "property": "effective masses", "method": {"name": "r²SCAN+rVV10 without spin–orbit coupling or phonons, as the bare bands' conductivity masses, averaged over each edge's carriers at 300 K", "program": "The DFT code and BoltzTraP2 26.3.1", "known_error": "We have no test on magnets or on bands as narrow as its holes', whose masses depend strongly on the functional, and whose real carriers often hop as small polarons."}, "notes": ["A carrier's mass is the harmonic mean over directions.", "The distance to the next band is the least at one k-point, among the states within 0.1 eV of the edge.", "The masses are averaged over magnetic domains.", "Spin–orbit coupling on its heavy atoms can change the masses markedly.", "The moments are held in their order, which a real crystal may have lost at 300 K. Another order, even of nearly the same energy, can halve or double a heavy mass.", "Values are capped at 50 mₑ. A heavier mass is only rough, and the interpolation's noise can make it far too light.", "The remaining notes are on the crystal's structure and ground state.", "r²SCAN leaves the 4f electron of trivalent Ce at the Fermi level, which can make an insulator a metal. A partly filled 4f shell has several states in r²SCAN, and a calculation can end in one that is up to 0.1 eV per atom above the lowest.", "Beside the open 4f shell of trivalent Ce, Eu or Yb, the gap in r²SCAN+rVV10 usually opens at the 4f levels, and was 4 to 8 times too narrow in our tests on five oxides.", "r²SCAN+rVV10 can choose the wrong magnetic order, or give one to a crystal that really has none."], "caution": "Some of these results are doubtful; see the notes after them.", "structure": {"cell": {"a": 4.281, "b": 13.966, "c": 10.698}, "sites": [["Ba", "4c", 0, 0.2599, 0.25], ["Ce", "4a", 0, 0, 0], ["Au", "4c", 0, 0.5302, 0.25], ["Se", "8f", 0, 0.3555, 0.5572], ["S", "4c", 0, 0.9258, 0.25]], "relaxed_in": "r²SCAN+rVV10", "starting_structure": "a calculated one from the Open Quantum Materials Database"}, "values": {"electron_mass_mₑ": 1.1, "electron_masses_by_direction_mₑ": {"along a": 0.8, "along c": 1.3, "along b": 1.5}, "electron_density_of_states_mass_mₑ": 1.0, "effective_density_of_conduction_states_at_300_K_per_cm3": 2.7e+19, "distance_to_the_next_conduction_band_of_its_spin_eV": 0.03, "hole_mass_mₑ": "over 50", "hole_masses_by_direction_mₑ": {"along a": "over 50", "along c": "over 50", "along b": "over 50"}, "hole_density_of_states_mass_mₑ": 29, "effective_density_of_valence_states_at_300_K_per_cm3": 3.9e+21, "distance_to_the_next_valence_band_of_its_spin_eV": 0.0}, "ground_state": {"method": "r²SCAN+rVV10", "program": "dft", "energy_above_hull_meV_per_atom": 7, "magnetic_order": "antiferromagnetic", "kind_of_order_is_decided_in_this_method": false}, "notes_on_the_results": {"notes": ["Holes: 140 mₑ along a, 420 along c and 480 along b, with a harmonic mean of 260. Their density-of-states mass, with all bands and valleys, is 28.9 mₑ. At the edge's own wavevector, the next band of its spin lies 0.02 eV lower. Among the states within 0.1 eV of the edge, that vertical distance falls to zero.", "The gap of these bands, 0.71 eV, is well under HSE06's, 2.14, so their edges may be other states than the real ones, or have other shapes.", "The conduction band may be cerium's 4f, which r²SCAN misplaces.", "The magnetic cell is twice as large as the crystal's primitive cell. That folds the bands, so the next band can be the same one, brought from another wavevector.", "The remaining notes are on the crystal's structure and ground state.", "The magnetic order is undecided, since the states that were compared may fill their orbitals differently."]}, "run_times": {"this_property": ["r²SCAN+rVV10 single point with band energies, 5 runs (24 atoms, 60 k-points, spin-polarised): from 2.7 min (bands at 159 k-points) to 8.8 min (bands at 204 k-points) on 16 vCPUs, summing to 29 min.", "BoltzTraP2, band interpolation and Boltzmann transport (24 atoms, 20 bands, 355 irreducible k-points): 5 s on 4 vCPUs (AMD EPYC).", "Together these used 7.7 vCPU-hours."]}}